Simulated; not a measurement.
{"title": "Au dissolved in Ru₂Al₃", "series": ["Au in intermetallic compounds, on a host atom's site", "Guests in Ru₂Al₃, on the Al site", "Guests in Ru₂Al₃, on the Ru site"], "method": "Plane-wave PAW DFT in our DFT code, in a neutral periodic cell of the ideal crystal, of fixed size, at 0 K, with no zero-point energy or spin–orbit coupling. The learned potential PET-MAD-S 1.6 proposed starting structures, and gives none of the values. r²SCAN relaxed them with quicker settings: a 2×2×2 k-mesh, a smearing of 0.2 eV, coarser grids, larger cores for a host's late metals, and plane waves that fade out around 390 eV. r²SCAN's energies are single points at those structures, on a 5×5×5 mesh (interpolated from a coarser one) with that cutoff at 450 eV and a search for lower electronic and magnetic states, and are extrapolated from a smearing of 0.1 eV to none. PBEsol, RPBE and optB86b-vdW gave single points on the coarse mesh, with spin only where r²SCAN has moments and with those structures stretched to each one's own lattice, and take r²SCAN's correction for the mesh.", "definitions": "A solution energy is that of putting one guest atom in the crystal, and is positive where that costs energy. The guest comes from face-centred cubic Au. A removed host atom goes to a reservoir at either of two limits. Each is where the host meets that pure element (hexagonal close-packed Ru; face-centred cubic Al) or, if that comes first, where the other element's vacancies cost nothing. Each method has its own limits, which are named as in r²SCAN. These are outer bounds, which ignore antisites, the host's other compounds and any that the guest would form. A relaxation volume is by how much the defect would swell the crystal at a fixed shape (which the bulk modulus also assumes), from the cell's pressure. The strain energy is roughly what that swelling would take off the solution energy, and hasn't been taken off. A route's highest saddle includes the making of any vacancy, and so is its activation energy in equilibrium, along its easiest direction. Routes and sites that aren't listed aren't compared, and may be lower.", "known_errors": "These solution energies haven't been checked against measurements. In compounds, activation energies were on average 51% off the measured ones, and 9 of 10 were too high. That misses our mark for the values. In tests, a final mesh 1.6 times as dense moved 9 solution energies by 0.03 eV on average (0.9% of their size, and 0.06 eV at most). Cells of twice the size moved 15 solution energies by 0.05 eV on average (1.4% of their size, and 0.19 eV at most). VASP in our DFT code's place moved 9 solution energies by 0.01 eV on average (0.3% of their size, and 0.03 eV at most).", "doubts": ["Some of these results are doubtful; see the notes after them."], "host": {"name": "Ru₂Al₃", "structure": "Os₂Al₃ type", "space_group": "I4/mmm (139)", "r²SCAN lattice constants, Å": [3.077, 3.077, 14.287], "r²SCAN bulk modulus, GPa": 194, "supercell": "125 sites, at least 13.01 Å from their images", "formation energy, eV per atom": {"r²SCAN": -0.77, "PBEsol": -0.67, "RPBE": -0.67, "optB86b-vdW": -0.67}, "r²SCAN mean Bader charges, e": {"Ru": -2.96, "Al": 1.98}, "r²SCAN chemical potentials, in eV from the pure elements'": {"Ru-rich": {"Ru": 0.0, "Al": -1.28}, "Al-rich": {"Ru": -1.91, "Al": 0.0}}}, "sites": {"on the Ru site": {"solution energy, eV": {"against pure Ru": {"r²SCAN": 0.72, "PBEsol": 0.48, "RPBE": 0.69, "optB86b-vdW": 0.62}, "Ru-rich": {"r²SCAN": 0.72, "PBEsol": 0.48, "RPBE": 0.69, "optB86b-vdW": 0.62}, "Al-rich": {"r²SCAN": -1.19, "PBEsol": -1.2, "RPBE": -0.99, "optB86b-vdW": -1.06}}, "agreement": "r²SCAN, PBEsol, RPBE and optB86b-vdW put its value against pure Ru from 0.48 to 0.72 eV, a spread of 33% of r²SCAN's value.", "in r²SCAN": {"guest's nearest atoms' distances, Å": {"Al": [2.63, 2.63, 2.63, 2.63, 2.74, 2.74, 2.75, 2.75, 2.97], "Ru": [2.94, 3.03, 3.03, 3.03, 3.03]}, "guest's Bader charge, e": -2.19, "guest's Bader volume, Å³": 24.8, "guest's moment, μB": 0.0, "relaxation volume, Å³": 4.4, "those distances in the perfect crystal, Å": {"Al": [2.51, 2.51, 2.51, 2.51, 2.65, 2.65, 2.65, 2.65, 2.86], "Ru": [3.02, 3.08, 3.08, 3.08, 3.08]}, "guest's distance from the site, Å": 0.02, "largest move of a host atom, Å": 0.11, "strain energy of the fixed cell, eV": 0.01, "atoms around the guest (x y z from it, Å)": "Al 1.60 1.60 1.34; Al -1.60 1.60 1.34; Al -1.60 -1.60 1.34; Al 1.60 -1.60 1.34; Al -1.61 1.61 -1.54; Al 1.61 -1.61 -1.54; Al -1.61 -1.61 -1.54; Al 1.61 1.61 -1.54; Ru 0.00 0.00 -2.94; Al 0.00 0.00 2.97; Ru 0.00 3.03 0.03; Ru -3.03 0.00 0.03; Ru 0.00 -3.03 0.03; Ru 3.03 0.00 0.03"}}, "on the Al site": {"solution energy, eV": {"against pure Al": {"r²SCAN": 2.37, "PBEsol": 2.01, "RPBE": 2.07, "optB86b-vdW": 2.05}, "Ru-rich": {"r²SCAN": 1.09, "PBEsol": 0.89, "RPBE": 0.95, "optB86b-vdW": 0.94}, "Al-rich": {"r²SCAN": 2.37, "PBEsol": 2.01, "RPBE": 2.07, "optB86b-vdW": 2.05}}, "agreement": "r²SCAN, PBEsol, RPBE and optB86b-vdW put its value against pure Al from 2.01 to 2.37 eV, a spread of 15% of r²SCAN's value.", "in r²SCAN": {"guest's nearest atoms' distances, Å": {"Al": [2.56, 2.56, 2.56, 2.56, 3.06, 3.06, 3.06, 3.06, 3.07], "Ru": [2.72, 2.72, 2.72, 2.72, 2.86]}, "guest's Bader charge, e": -1.65, "guest's Bader volume, Å³": 21.3, "guest's moment, μB": 0.0, "relaxation volume, Å³": 4.2, "those distances in the perfect crystal, Å": {"Ru": [2.51, 2.51, 2.51, 2.51, 2.86], "Al": [2.7, 2.7, 2.7, 2.7, 2.77, 3.08, 3.08, 3.08, 3.08]}, "guest's distance from the site, Å": 0.26, "largest move of a host atom, Å": 0.25, "strain energy of the fixed cell, eV": 0.01, "atoms around the guest (x y z from it, Å)": "Al 1.50 1.50 -1.42; Al 1.50 -1.50 -1.42; Al -1.50 -1.50 -1.42; Al -1.50 1.50 -1.42; Ru 1.55 -1.55 1.62; Ru 1.55 1.55 1.62; Ru -1.55 -1.55 1.62; Ru -1.55 1.55 1.62; Ru 0.00 0.00 -2.86; Al 3.04 0.00 0.30; Al 0.00 -3.04 0.30; Al 0.00 3.04 0.30; Al -3.04 0.00 0.30; Al 0.00 0.00 3.07", "each Wyckoff site's energy over the lowest, with the quicker settings, eV": [["2a", 0.08], ["4e", 0.0]]}}}, "compared": {"Ru-rich": {"lowest of these sites": {"r²SCAN": "Ru site", "PBEsol": "Ru site", "RPBE": "Ru site", "optB86b-vdW": "Ru site"}, "each route's highest saddle over the guest on its lowest site, eV": {"by Ru vacancies": {"r²SCAN": 5.81, "PBEsol": 5.57, "RPBE": 5.23, "optB86b-vdW": 5.4}, "by Al vacancies": {"r²SCAN": 3.2, "PBEsol": 3.22, "RPBE": 2.76, "optB86b-vdW": 2.93}}, "lowest of these routes": {"r²SCAN": "by Al vacancies", "PBEsol": "by Al vacancies", "RPBE": "by Al vacancies", "optB86b-vdW": "by Al vacancies"}}, "Al-rich": {"lowest of these sites": {"r²SCAN": "Ru site", "PBEsol": "Ru site", "RPBE": "Ru site", "optB86b-vdW": "Ru site"}, "each route's highest saddle over the guest on its lowest site, eV": {"by Ru vacancies": {"PBEsol": 3.89, "RPBE": 3.55, "optB86b-vdW": 3.73}, "by Al vacancies": {"r²SCAN": 7.66, "PBEsol": 7.13, "RPBE": 6.68, "optB86b-vdW": 6.83}}, "lowest of these routes": {"r²SCAN": "by Ru vacancies", "PBEsol": "by Ru vacancies", "RPBE": "by Ru vacancies", "optB86b-vdW": "by Ru vacancies"}}}, "notes_on_the_results": {"doubts": ["The route by Ru vacancies has doubts, which its own record lists.", "The route by Al vacancies has doubts, which its own record lists."]}, "run_times": ["r²SCAN relaxation of the perfect supercell, in our DFT code (125 atoms): 48 s on 16 vCPUs (AMD EPYC).", "r²SCAN single points at the full cutoff, on the fine mesh with a search for lower electronic states, and on the coarse mesh, in our DFT code, 3 runs (125 atoms): 29 to 30 s each on one H100.", "single points in PBEsol, RPBE, optB86b-vdW, in our DFT code, 3 runs (125 atoms): 10 to 12 s each on one H100.", "relaxations of a reference crystal or molecule in each functional, in our DFT code, 8 runs (1 to 5 atoms): 5 to 53 s each on 8 vCPUs (AMD EPYC, Intel Xeon).", "a search for single sites' forms with the learned potential PET-MAD-S 1.6, which only proposes structures, 2 runs (125 atoms): 104 to 200 s each on 4 vCPUs (AMD EPYC, Intel Xeon).", "r²SCAN relaxations of one site, in our DFT code, 2 runs (125 atoms): 54 to 169 s each on 8 vCPUs (AMD EPYC 9755, Intel Xeon Platinum 8488C)."]}